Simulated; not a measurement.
{"material": "amorphous Hf₈₂Sc₁₈ oxynitride with 24% N", "nominal_atomic_percent": {"Hf": 30.31, "N": 15.13, "O": 47.91, "Sc": 6.65}, "how_its_cells_were_made": "The learned potential PET-MAD-S 1.6 cooled 6 melts of about 101 atoms (starting temperature 4200 to 4500 K) at 93 to 99 K/ps, with its pressure corrected to DFT's, to 45% of their starting temperature, and then to 300 K in a few ps. VASP, in r²SCAN+rVV10 without spin, then relaxed each glass's atoms and volume at 0 K. Springs kept the hot anions from pairing. So fast a quench leaves more disorder than a real glass has, and the composition may really crystallise or unmix.", "cell": "Number 1 of 6. One cell's values scatter about the glass's.", "atoms_in_the_cell": {"Hf": 30, "N": 15, "O": 48, "Sc": 7}, "structure": {"method": "A learned potential's quench, last relaxed in r²SCAN+rVV10 by our DFT code.", "cubic_cell_side_angstrom": 10.791, "positions_angstrom": {"Hf": [[3.15, 0.75, 9.08], [10.24, 1.46, 7.32], [4.65, 7.9, 3.59], [2.45, 7.6, 1.45], [6.63, 3.09, 2.23], [6.86, 5.63, 4.32], [7.53, 8.77, 9.43], [1.73, 10.62, 1.57], [5.22, 10.76, 0.69], [4.38, 0.3, 3.65], [1.5, 7.16, 6.55], [3.49, 2.59, 1.36], [5.46, 9.65, 6.69], [10.55, 6.86, 3.91], [0.37, 5.77, 9.67], [7.55, 1.76, 5.22], [5.34, 6.25, 0.9], [4.96, 3.68, 9.52], [1.88, 9.52, 4.67], [8.18, 5.19, 10.41], [9.57, 0.81, 2.61], [0.58, 9.22, 8.87], [9.93, 8.3, 1.06], [1.98, 3.96, 7.07], [7.08, 1.15, 9.15], [8.65, 9.48, 6.45], [1.9, 2.36, 4.33], [0.28, 2.4, 10.19], [9.23, 6.41, 6.91], [9.99, 3.83, 4.99]], "N": [[6.93, 10.38, 10.49], [3.22, 3.52, 5.47], [0.7, 2.64, 6.08], [3.81, 6.43, 2.34], [0.22, 7.25, 8.26], [6.99, 3.66, 9.64], [2.92, 9.27, 2.71], [7.16, 10.24, 7.81], [5.67, 4.18, 3.64], [1.68, 7.45, 4.55], [8.1, 3.32, 4.01], [5.0, 6.44, 5.01], [3.21, 0.31, 0.32], [5.1, 1.58, 9.85], [5.27, 1.49, 2.09]], "O": [[6.67, 2.06, 7.15], [0.78, 3.99, 8.78], [10.67, 2.44, 3.49], [7.05, 6.95, 10.5], [1.05, 1.01, 8.82], [9.94, 8.01, 5.68], [9.43, 9.01, 9.93], [7.15, 5.66, 6.54], [5.28, 4.14, 7.53], [2.02, 6.63, 10.41], [4.19, 9.36, 5.03], [8.47, 2.2, 1.61], [1.62, 9.15, 6.67], [9.03, 7.75, 2.9], [2.76, 0.67, 5.03], [8.96, 5.75, 4.93], [7.02, 9.09, 5.22], [0.19, 1.16, 1.01], [7.7, 4.82, 1.57], [0.91, 9.16, 0.36], [0.45, 10.41, 3.44], [2.95, 6.03, 7.41], [10.07, 4.06, 0.14], [2.63, 9.37, 9.06], [4.66, 5.76, 9.77], [5.56, 1.08, 5.08], [8.2, 7.89, 7.69], [5.0, 4.05, 0.9], [9.13, 0.62, 5.81], [4.37, 8.04, 0.3], [2.21, 2.85, 10.68], [2.69, 1.25, 2.72], [10.7, 4.94, 3.34], [10.18, 10.21, 7.63], [6.41, 7.13, 2.8], [5.1, 8.04, 7.84], [4.31, 0.3, 7.45], [0.59, 7.25, 2.06], [2.63, 3.68, 2.81], [5.59, 9.67, 2.63], [3.24, 2.7, 8.14], [9.04, 5.2, 8.53], [8.92, 3.03, 6.56], [9.73, 6.54, 0.07], [8.92, 9.93, 1.72], [9.24, 1.81, 9.06], [0.35, 5.38, 6.19], [7.89, 0.4, 3.68]], "Sc": [[4.59, 2.27, 6.58], [9.56, 3.86, 2.1], [3.81, 4.9, 3.96], [5.12, 6.11, 6.99], [3.6, 7.55, 9.3], [7.55, 9.19, 3.15], [7.41, 3.94, 7.64]]}}, "density": {"method": "The volume that VASP's r²SCAN+rVV10 gave after the learned potential's quench.", "known_error": "It was 4% from the measured density (root mean square) in 45 oxide glasses and dense films.", "g_per_cm3": 8.78}, "thermal_conductivity": {"method": "Calculated by the harmonic theory of Allen and Feldman, in r²SCAN+rVV10 without spin, by our plane-wave PAW DFT code. That relaxed the cell's atoms again at its volume, to 0.003 eV/Å, and found its force constants by perturbation theory, at 500 eV and Γ. They were interpolated to 4×4×4 wavevectors, with the long-ranged forces of the Born charges. A mode's diffusivity sums its couplings to the others by the heat flux, and we gave that sum's delta function a Gaussian's standard deviation of 1.1 meV, which is four spacings of the lower half of the modes. The modes have Bose–Einstein statistics, and the structure is frozen at every temperature. Anharmonicity, the long free paths of sound waves, any electrons' heat and a film's interfaces are left out.", "known_error": "It usually reads low, and it failed its check on films. For about 55 bulk oxide glasses at room temperature, it gave a median 0.8 of the measured value, and 0.65 to 1.1 for eight in ten. About a quarter of those were measured as diffusivities, which we multiplied by our own heat capacities. For 19 oxide and nitride films the median was 0.8 too, but that range was 0.5 to 1.6, and it predicted the changes between one laboratory's films no better than assuming none. In–Zn and In–Ga–Zn oxides read 0.45 to 0.75, and no oxide of Hf or Zr could be checked. Other temperatures are nearly unchecked, and the cold values can be much lower still, as Si₃N₄'s was at 100 K.", "at_300_k_w_per_m_k": 0.794, "along_x_y_and_z_at_300_k_w_per_m_k": [0.809, 0.798, 0.777], "by_temperature_w_per_m_k": {"100 K": 0.379, "150 K": 0.529, "200 K": 0.646, "250 K": 0.732, "300 K": 0.794, "400 K": 0.873, "500 K": 0.916, "600 K": 0.942}}, "dielectric_response": {"method": "Perturbation theory in r²SCAN+rVV10 by our DFT code, on a shifted 2×2×2 mesh, with the ions' part from the harmonic modes at Γ. One soft mode can dominate that part in a cell.", "known_error": "These weren't themselves checked against measurements. In 356 oxide cells both constants were a median 2% above those of a method in VASP, whose static constant erred by about 25% against measured oxides. That one was 1.6 to 1.8 times too high for five of nine films with much La or Zr, and only 0.4 to 0.6 of the four highest measured constants, those of Nb₂O₅, SrTa₂O₆, LaLuO₃ and a bismuth borate.", "electronic_dielectric_constant": 5.15, "static_dielectric_constant": 22.8, "mean_born_charges_e": {"Hf": 4.89, "N": -3.17, "O": -2.62, "Sc": 3.77}}, "run_times": ["r²SCAN+rVV10 relaxation, perturbation theory with a field and Allen–Feldman sums in our DFT code (100 atoms): 947 s on 16 vCPUs (AMD EPYC)."]}